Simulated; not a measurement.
{"formula": "Ho3CuSiS7", "space_group": "P6_3", "property": "second-order optical susceptibility", "method": {"name": "r²SCAN perturbation theory to third order, for the electrons at low frequency with the ions held", "program": "Our DFT code, with our own scripts for the figures over directions", "known_error": "In our tests on 17 crystals with gaps over 1.5 eV in r²SCAN, a main entry was typically 15% from the one measured with infrared light and at worst 3 times it, in NaNO₂, and small entries were far rougher."}, "notes": ["The response has local fields but no excitons, and keeps r²SCAN's own gap, which is about 2.1 eV on its k-mesh, though a mesh can miss the band edges.", "d is half of χ⁽²⁾, in Voigt's notation with x along a and z along c. Symmetry, and Kleinman's at low frequency, gives the entries that aren't listed, and all change sign in the inverted crystal.", "A powder's d is Kurtz and Perry's root mean square over orientations, which ignores phase matching. The largest d is a size, without its sign.", "Copper's filled 3d levels lie too high in r²SCAN, which often makes the gap far too narrow, so the electrons' response may be several times too large.", "The tests that give the known error had no compound of Ho.", "The remaining notes are on the crystal's structure and ground state.", "Ho is calculated as trivalent, with its 4f electrons held in the core, so their moment and levels are left out. Its PAW file is pslibrary's, regenerated with an added f projector that was set by agreement with VASP.", "r²SCAN puts Cu's and Ag's filled d levels too high, so such a compound's gap is typically 0.6 to 1.1 eV too narrow, and can close."], "values": {"powder_d_pm_per_V": 2.82, "largest_d_with_pump_and_harmonic_polarised_alike_pm_per_V": 6.06, "light_polarised_for_that_d": "along c", "d_pm_per_V": {"d33": 6.06, "d31": 0.62}, "refractive_indices_for_light_polarised": {"across c": 2.646, "along c": 2.589}, "miller_ratio_pm_per_V": 0.014}, "structure": {"cell": {"a": 9.817, "c": 5.685}, "sites": [["Ho", "6c", 0.1303, 0.3576, 0], ["Cu", "2a", 0, 0, 0.4515], ["Si", "2b", "1/3", "2/3", 0.5892], ["S", "2b", "1/3", "2/3", 0.2197], ["S", "6c", 0.0958, 0.2579, 0.4687], ["S", "6c", 0.1058, 0.5824, 0.7388]], "relaxed_in": "r²SCAN", "starting_structure": "a calculated one from the Materials Project"}, "ground_state": {"method": "r²SCAN", "program": "our DFT code", "energy_above_hull_meV_per_atom": 0, "magnetic_order_without_4f_moments": "none"}, "notes_on_the_results": {"notes": ["Miller's ratio is the powder's d over the cube of the mean linear susceptibility. The run bounds its own numerical error at 0.12 pm/V in an entry of d."]}, "run_times": {"this_property": ["Our DFT code, r²SCAN DFPT Raman tensors and χ⁽²⁾ with their ground state (24 atoms, 36 k-points, 288-point k-mesh for the field's response in a reduced basis): 74 min on 16 vCPUs (AMD EPYC)."]}}